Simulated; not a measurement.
{"formula": "Cr3Ir7", "space_group": "C2/m", "property": "Mössbauer parameters", "of": {"nucleus": "193Ir"}, "method": {"name": "r²SCAN", "program": "dft", "known_error": "These runs use the DFT code's usual PAW data, as the ground state did."}, "notes": ["The hyperfine field rests on the calculated magnetic order, leaves out its orbital and dipolar parts, which can be as large, and isn't given as a value. It has hardly been tested at this nucleus, and may be several times off.", "Spin–orbit coupling is left out, which can move the gradients at and beside Ir. In our tests it moved some heavy elements' by next to nothing, and Bi's in Bi₂Se₃ by over half.", "The gradients are those of the magnetic state, whose order, uneven filling of the orbitals or slight distortion can give a site a gradient or an asymmetry that the structure's symmetry forbids.", "Where the asymmetry is near 1, the signs and Vzz's axis say little.", "The remaining notes are on the crystal's structure and ground state.", "r²SCAN puts the magnetic metals Cr, Fe and Co too low in energy beside many of their compounds, so one that has been made can seem unstable, most of all where that element is among its competing phases.", "r²SCAN can give a metal moments that are too large, or that the real one lacks, and can choose the wrong order."], "values": {"sites": {"Ir1": {"isomer_shift_mm_per_s": 0.7, "quadrupole_splitting_mm_per_s": -0.74, "Vzz_1e21_V_per_m2": -4.68, "asymmetry": 0.42, "Vzz_axis": "along b", "contact_hyperfine_field_T": null}, "Ir2": {"isomer_shift_mm_per_s": 0.71, "quadrupole_splitting_mm_per_s": 0.76, "Vzz_1e21_V_per_m2": 4.56, "asymmetry": 0.7, "Vzz_axis": "at 60° to its shortest bond (to Ir)", "contact_hyperfine_field_T": null}, "Ir3": {"isomer_shift_mm_per_s": 0.74, "quadrupole_splitting_mm_per_s": 0.77, "Vzz_1e21_V_per_m2": 4.35, "asymmetry": 1.0, "contact_hyperfine_field_T": null}, "Ir4": {"isomer_shift_mm_per_s": 0.73, "quadrupole_splitting_mm_per_s": -0.88, "Vzz_1e21_V_per_m2": -5.72, "asymmetry": 0.07, "Vzz_axis": "at 71° to its shortest bond (to Cr)", "contact_hyperfine_field_T": null}}, "mean_isomer_shift_mm_per_s": 0.72}, "structure": {"cell": {"a": 13.75, "b": 3.814, "c": 5.376, "beta": 101.77}, "sites": [["Cr", "2a", 0, 0, 0], ["Cr", "4i", 0.196, 0, 0.6021], ["Ir", "2c", 0, 0, 0.5], ["Ir", "4i", 0.2015, 0, 0.1051], ["Ir", "4i", 0.3986, 0, 0.6985], ["Ir", "4i", 0.4002, 0, 0.1991]], "relaxed_in": "r²SCAN", "starting_structure": "a calculated one from the Alexandria database"}, "ground_state": {"method": "r²SCAN", "program": "dft", "energy_above_hull_meV_per_atom": 9, "magnetic_order": "antiferromagnetic"}, "notes_on_the_results": {"notes": ["The parameters are for atoms at rest. Velocities are for the γ ray of 73 keV. The splitting has the sign of eQVzz, for the ground level's tabulated quadrupole moment Q of +751 mb (Stone, IAEA, INDC(NDS)-0833, 2021). A site's number counts its element's sites in the structure's order.", "At Ir1 the calculation gives a contact hyperfine field of size 50.2 T.", "At Ir2 the calculation gives a contact hyperfine field of size 12.3 T.", "At Ir3 the asymmetry is so near 1 that the quadrupole splitting and Vzz have no sign.", "At Ir3 the calculation gives a contact hyperfine field of size 35.9 T.", "At Ir4 the calculation gives a contact hyperfine field of size 49.1 T.", "By Löwdin's projections in the DFT code, Ir1's d orbitals hold 7.88 electrons, and dxy + dx²−y² − (dxz + dyz)/2 − dz² is +0.07, with z along the axis of Vzz; Ir2's d orbitals hold 7.91 electrons, and dxy + dx²−y² − (dxz + dyz)/2 − dz² is −0.06, with z along the axis of Vzz; Ir4's d orbitals hold 7.85 electrons, and dxy + dx²−y² − (dxz + dyz)/2 − dz² is +0.02, with z along the axis of Vzz. These counts move charge from anions to cations, so they compare only between sites with like neighbours, and to about 0.03 electron. A positive imbalance makes Vzz more positive, but uneven p orbitals, which aren't counted, often outweigh it.", "The isomer shift is against Ir metal, from the density at the nucleus by a straight line that is fitted to the measured shifts of 7 sites. So few sites make the known error itself unsure, and five of them are complex ions, which we calculated in salts of our own choice."]}, "run_times": {"this_property": ["r²SCAN single point with electric field gradients (20 atoms, 660 k-points, spin-polarised): 5.8 min on 16 vCPUs (Intel Xeon).", "r²SCAN single point with electric field gradients on a coarser k-mesh as a check (20 atoms, 336 k-points, spin-polarised): 3.1 min on 16 vCPUs (Intel Xeon).", "r²SCAN single point (20 atoms, 336 k-points, spin-polarised): 2.1 min on 16 vCPUs (AMD EPYC).", "Together these used 2.9 vCPU-hours."]}}